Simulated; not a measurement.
{"formula": "Re2Te3S", "space_group": "P-1", "property": "relaxed structure and formation energy", "method": {"name": "r²SCAN+rVV10", "program": "our DFT code", "known_error": "On layered crystals in our tests, it missed measured formation enthalpies by 0.08 eV per atom and volumes by 1.9% on average. Its competing phases and elements may have used any of our builds. Put on one zero, their energies agreed within 0.13 meV per atom in nine of ten, but about one magnetic run in fifty ended in another state."}, "notes": ["A learned potential took the relaxation's first steps, and DFT finished it. No distortion of lower symmetry was looked for, except any that an order of spins or orbitals brings, so the crystal may be unstable against one.", "The values with spin–orbit coupling rest on a further run, with no atom moved. All the others leave it out. In our tests on six compounds, our DFT code and VASP differed by 0.01 eV per atom on average in the coupling's effect on the formation energy.", "The hull is built from a list of measured and predicted phases of these elements, in the same method. Most of those were relaxed by a learned potential and then loosely by DFT, which in a few left the potential's cell as it was.", "In our tests the cohesive energies of 22 transition metals missed by 0.4 eV per atom on average, and a compound carries its elements' errors in proportion.", "A label such as Re1 counts that element's sites, in the structure's order.", "The formation energy is relative to hcp Re, trigonal Te and orthorhombic S₈.", "Our list of phases has no other structure of this formula, so none was compared.", "Without spin–orbit coupling, a narrow gap in r²SCAN+rVV10 of a compound of Sb, Te, Hg or Tl can be too wide as well as too narrow."], "caution": "Some of these results are doubtful; see the notes after them.", "values": {"formation_energy_eV_per_atom": -0.27, "energy_above_hull_meV_per_atom": 38, "cohesive_energy_eV_per_atom": 4.7, "band_gap_eV": 0.55, "gap_is_direct": false, "least_direct_gap_eV": 0.84, "density_g_per_cm3": 9.08, "volume_Å3_per_atom": 23.99, "magnetic_order": "none", "formation_energy_with_spin_orbit_eV_per_atom": -0.235, "band_gap_with_spin_orbit_eV": 0.5, "least_direct_gap_with_spin_orbit_eV": 0.8, "dimensions_of_bonding": 2, "is_polar": false, "nearest_neighbours_Å": {"Re–S": 2.34, "Re–Te": 2.59}, "neighbours": {"Re1": "2 S at 2.34 and 2.35 Å (109° apart), 4 Te at 2.68 to 2.80 Å and 3 Re (1 at 2.73, 1 at 2.87 and 1 at 2.90 Å) [ReS₂Te₄ octahedron, angles 77 to 109°]", "Re2": "1 S at 2.35 Å, 5 Te at 2.59 to 2.82 Å and 3 Re (1 at 2.87, 1 at 2.90 and 1 at 3.16 Å) [ReSTe₅ octahedron, angles 74 to 111°]", "Te1": "3 Re (1 at 2.59, 1 at 2.72 and 1 at 2.74 Å)", "Te2": "3 Re (1 at 2.78, 1 at 2.79 and 1 at 2.80 Å) and 1 Te at 3.28 Å", "Te3": "3 Re (1 at 2.66, 1 at 2.68 and 1 at 2.82 Å) and 1 Te at 3.28 Å", "S": "3 Re (1 at 2.34 and 2 at 2.35 Å)"}, "lowest_mixture_of_other_formulas": [{"formula": "ReTeS", "space_group": "F-43m", "share_of_atoms": 0.5, "formation_energy_eV_per_atom": -0.448, "structure_is_from": "the Materials Project"}, {"formula": "Re2Te5", "space_group": "Pbca", "share_of_atoms": 0.467, "formation_energy_eV_per_atom": -0.178}, {"formula": "Re", "share_of_atoms": 0.033}], "energy_above_that_mixture_meV_per_atom": 38}, "structure": {"cell": {"a": 6.9, "b": 7.087, "c": 7.002, "alpha": 91.07, "beta": 103.59, "gamma": 118.9}, "sites": [["Re", "2i", 0.0131, 0.1985, 0.0042], ["Re", "2i", 0.4236, 0.1762, 0.0113], ["Te", "2i", 0.2287, 0.8487, 0.7274], ["Te", "2i", 0.2489, 0.6305, 0.1986], ["Te", "2i", 0.2848, 0.4001, 0.7699], ["S", "2i", 0.222, 0.0976, 0.2536]], "relaxed_in": "r²SCAN+rVV10", "before_relaxation": {"source": "a calculated one from the Open Quantum Materials Database", "space_group": "P-1", "cell": {"a": 6.947, "b": 7.135, "c": 7.254, "alpha": 91.91, "beta": 103.77, "gamma": 118.83}, "sites": [["Re", "2i", 0.0138, 0.1989, 0.0051], ["Re", "2i", 0.4237, 0.1752, 0.0115], ["Te", "2i", 0.2233, 0.8419, 0.7329], ["Te", "2i", 0.2518, 0.6356, 0.1924], ["Te", "2i", 0.2822, 0.3964, 0.7772], ["S", "2i", 0.2251, 0.1007, 0.2478]]}}, "notes_on_the_results": {"notes": ["With a gap as narrow as this crystal's, r²SCAN+rVV10 can put the wrong valley lowest, as it does in Ge.", "Through its 4 Te and 2 S, Re1 shares edges with 6 Re. Through its 5 Te and 1 S, Re2 shares edges with 6 Re.", "The strongest bonds, judged by their lengths, form layers, and the shortest contact between those is Te–S at 3.79 Å.", "No moments survive from a start with parallel spins.", "The band gap is indirect, from a point near k = (−0.29, 0.17, 0.04) to a point near k = (0.21, −0.62, 0.08). The least direct gap lies at a point near k = (−0.38, 0.23, 0.01). Here k is in the reciprocal axes of the conventional cell."]}, "run_times": {"relaxation_and_ground_state": ["The learned potential PET-MAD, first guess at the structure, which DFT may not use (12 atoms): 11 s on 4 vCPUs (Intel Xeon).", "Our DFT code, r²SCAN+rVV10 single point, 2 runs (12 atoms): 15 s (48 k-points, spin-polarised) and 24 s (192 k-points) on 16 vCPUs (Intel Xeon).", "Our DFT code, r²SCAN+rVV10 single point (12 atoms, 48 k-points): 16 s on 4 vCPUs (Intel Xeon).", "Our DFT code, r²SCAN+rVV10 relaxation, 3 runs (12 atoms): from 16 s (72 k-points, 2 steps) to 33 s (64 k-points, 9 steps) on 16 vCPUs (Intel Xeon), summing to 68 s.", "Our DFT code, r²SCAN+rVV10 single point with band energies, 3 runs (12 atoms, 96 k-points): from 13 s (bands at 53 k-points) to 32 s (bands at 260 k-points) on 16 vCPUs (Intel Xeon), summing to 59 s.", "Our DFT code, r²SCAN+rVV10+SOC single point with band energies (12 atoms, 48 k-points, bands at 16 k-points): 31 s on 16 vCPUs (Intel Xeon).", "Together these used 54 vCPU-minutes."]}}